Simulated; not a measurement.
{"formula": "Zr2TiInO", "space_group": "P4/mmm", "property": "plasma frequency and Fermi velocity", "method": {"name": "r²SCAN", "program": "The DFT code and BoltzTraP2 26.3.1", "known_error": "In our tests on 28 metals, its plasma frequencies missed the measured ones by 13% in the median and were mostly too high, most of all in the magnets Fe and FeSn, at 1.7 and 2.6 times the measured."}, "notes": ["BoltzTraP2 interpolated the bands from 231 irreducible k-points. The sums over the Fermi surface are at 300 K, without spin–orbit coupling. The plasma frequency is Drude's, unscreened. All electrons are taken to have one mean free path λ, which isn't calculated. Correlations that make electrons heavier are left out.", "These are the figures of the magnetic order that is given, and can change much with that order."], "caution": "The crystal's structure or ground state is in some doubt; see the notes after the results.", "values": {"plasma_frequency_eV": 2.69, "rms_fermi_velocity_1e5_m_per_s": 3.0, "resistivity_times_mean_free_path_1e-16_ohm_m2": 21.8, "lowest_plasma_frequency_eV": 2.06, "highest_plasma_frequency_eV": 2.96, "resistivity_times_mean_free_path_along_best_axis_1e-16_ohm_m2": 18.8, "resistivity_times_mean_free_path_along_worst_axis_1e-16_ohm_m2": 31.9, "spin_polarisation_of_current_percent": 49}, "structure": {"cell": {"a": 4.618, "c": 4.001}, "sites": [["Zr", "2e", 0, 0.5, 0.5], ["Ti", "1a", 0, 0, 0], ["In", "1c", 0.5, 0.5, 0], ["O", "1b", 0, 0, 0.5]], "relaxed_in": "r²SCAN", "starting_structure": "a calculated one from the Alexandria database"}, "ground_state": {"method": "r²SCAN", "program": "dft", "energy_above_hull_meV_per_atom": 88, "magnetic_order": "ferromagnetic"}, "notes_on_the_results": {"notes": ["The plasma frequency is 2.96 eV in the ab plane and 2.06 along c, with a root mean square of 2.69.", "The resistivity times λ is 18.8 × 10⁻¹⁶ Ω m² in the ab plane and 31.9 along c, with a harmonic mean of 21.8.", "The mean plasma frequency is 2.33 eV for the majority spin and 1.36 eV for the minority spin, which add in squares. In these sums the two spins have 0.35 and 0.18 states per eV and atom, with root-mean-square velocities of 3.19 and 2.60 × 10⁵ m/s. With one relaxation time, the current's spin polarisation is 49%, in favour of the majority spin.", "The remaining notes are on the crystal's structure and ground state.", "DFT often gives a metal weak moments that the real one lacks, so this one's may not be real."]}, "run_times": {"this_property": ["r²SCAN single point with band energies (5 atoms, 1,008 k-points, bands at 90 k-points, spin-polarised): 26 s on 4 vCPUs (Intel Xeon).", "r²SCAN single point with band energies, 2 runs (5 atoms, 1,008 k-points, spin-polarised): 12 s (bands at 231 k-points) and 16 s (bands at 320 k-points) on 16 vCPUs (Intel Xeon).", "BoltzTraP2, band interpolation and Boltzmann transport, 2 runs (5 atoms, 10 bands): 6 s (90 irreducible k-points) and 6 s (231 irreducible k-points) on 4 vCPUs (AMD EPYC).", "Together these used 10 vCPU-minutes."]}}